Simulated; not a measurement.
{"formula": "LaMg2AuSn", "space_group": "I4mm", "property": "plasma frequency and Fermi velocity", "method": {"name": "r²SCAN", "program": "The DFT code and BoltzTraP2 26.3.1", "known_error": "In our tests on 28 metals, its plasma frequencies missed the measured ones by 13% in the median and were mostly too high, most of all in the magnets Fe and FeSn, at 1.7 and 2.6 times the measured."}, "notes": ["BoltzTraP2 interpolated the bands from 161 irreducible k-points. The sums over the Fermi surface are at 300 K, without spin–orbit coupling. The plasma frequency is Drude's, unscreened. All electrons are taken to have one mean free path λ, which isn't calculated. Correlations that make electrons heavier are left out."], "values": {"plasma_frequency_eV": 3.47, "rms_fermi_velocity_1e5_m_per_s": 5.3, "resistivity_times_mean_free_path_1e-16_ohm_m2": 23.0, "lowest_plasma_frequency_eV": 2.65, "highest_plasma_frequency_eV": 3.81, "resistivity_times_mean_free_path_along_best_axis_1e-16_ohm_m2": 20.2, "resistivity_times_mean_free_path_along_worst_axis_1e-16_ohm_m2": 31.9}, "structure": {"cell": {"a": 4.488, "c": 12.33}, "sites": [["La", "2a", 0, 0, 0], ["Mg", "4b", 0, 0.5, 0.2502], ["Au", "2a", 0, 0, 0.373], ["Sn", "2a", 0, 0, 0.5947]], "relaxed_in": "r²SCAN", "starting_structure": "a calculated one from the Open Quantum Materials Database"}, "ground_state": {"method": "r²SCAN", "program": "dft", "energy_above_hull_meV_per_atom": 0, "magnetic_order": "none"}, "notes_on_the_results": {"notes": ["The plasma frequency is 3.81 eV in the ab plane and 2.65 along c, with a root mean square of 3.47. On their own k-mesh, these sums have 0.41 states per eV and atom at the Fermi level.", "The resistivity times λ is 20.2 × 10⁻¹⁶ Ω m² in the ab plane and 31.9 along c, with a harmonic mean of 23.0."]}, "run_times": {"this_property": ["r²SCAN single point with band energies, 3 runs (5 atoms, 400 k-points): from 15 s (bands at 65 k-points) to 31 s (bands at 320 k-points) on 4 vCPUs (AMD EPYC), summing to 68 s.", "BoltzTraP2, band interpolation and Boltzmann transport, 2 runs (5 atoms, 3 bands): 5 s (65 irreducible k-points) and 5 s (161 irreducible k-points) on 4 vCPUs (Intel Xeon).", "Together these used 5.2 vCPU-minutes."]}}